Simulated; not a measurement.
{"formula": "Ho6FeBi2", "space_group": "P-62m", "property": "magnetic ground state among collinear orders", "method": {"name": "r²SCAN+rVV10", "program": "our DFT code", "known_error": "On metals of V to Ni other than oxides and halides in our tests, it told rightly whether a magnet has a net moment or is an antiferromagnet in 82 of 96, made strong magnets' net moments 14% too large on average, and gave moments to 13 of 22 that have no magnetic order. Its competing phases and elements may have used one too. Put on one zero, their energies agreed within 0.13 meV per atom in nine of ten, but about one magnetic run in fifty ended in another state."}, "notes": ["The moments are spins alone, and a site's is that within a sphere whose radius is about 0.4 of its atom's shortest bond.", "A label such as Ho1 counts that element's sites, in the structure's order.", "The values with spin–orbit coupling rest on a further run, with no atom moved and the spins started along c. All the others leave it out. That run, and the one without it on the same k-points, are VASP's in r²SCAN, since our DFT code can't add it with our PAW files that hold 4f electrons in the core. VASP's hold them there too.", "The polarisation is averaged over about 0.1 eV.", "Moments that are too large can reverse the polarisation's sign, as they do in iron.", "Ho is calculated as trivalent, with its 4f electrons held in the core, so their moment and levels are left out. Its PAW file is pslibrary's, regenerated with an added f projector that was set by agreement with VASP.", "In our tests, without rVV10, r²SCAN made most magnetic metals' net moments too large, a few by over half. A weak moment can be several times too large, and even a large one may not be real.", "The ground state's values with spin–orbit coupling are our DFT code's without it, plus the changes that VASP finds in r²SCAN, since our DFT code can't add it with our PAW files that hold 4f electrons in the core."], "caution": "Some of these results are doubtful; see the notes after them.", "values": {"magnetic_order_without_4f_moments": "ferrimagnetic", "kind_of_order_is_decided_in_this_method": true, "net_moment_without_4f_moments_μB_per_formula_unit": 0.47, "magnetisation_without_4f_moments_T": 0.023, "site_moments_without_4f_moments_μB": {"Ho1": -0.09, "Ho2": -0.16, "Fe": 2.57}, "spin_polarisation_at_fermi_level_percent_without_4f_moments": 44, "with_spin_orbit": {"sizes_of_spin_moments_without_4f_moments_μB": {"Ho": 0.12, "Fe": 2.57}, "net_spin_moment_without_4f_moments_μB_per_formula_unit": 0.55}, "without_it_on_the_same_k_points": {"sizes_of_spin_moments_without_4f_moments_μB": {"Ho": 0.12, "Fe": 2.57}, "net_spin_moment_without_4f_moments_μB_per_formula_unit": 0.56}, "list_of_orders": [{"order": "parallel spins on Fe", "energy_meV_per_magnetic_atom": 0}, {"order": "spins opposed in none of the Fe–Fe pairs at 4.14 Å and 1/3 at 8.23 Å", "energy_meV_per_magnetic_atom": 9.3}, {"order": "spins opposed in none of the Fe–Fe pairs at 4.14 Å and 2/3 at 8.23 Å", "energy_meV_per_magnetic_atom": 34}, {"order": "spins opposed in all of the Fe–Fe pairs at 4.14 Å and 2/3 at 8.23 Å", "energy_meV_per_magnetic_atom": 92}]}, "structure": {"cell": {"a": 8.233, "c": 4.144}, "sites": [["Ho", "3f", 0.3959, 0, 0], ["Ho", "3g", 0.7665, 0, 0.5], ["Fe", "1a", 0, 0, 0], ["Bi", "2d", "1/3", "2/3", 0.5]], "relaxed_in": "r²SCAN+rVV10", "starting_structure": "a measured one from the Crystallography Open Database"}, "ground_state": {"method": "r²SCAN+rVV10", "program": "our DFT code", "energy_above_hull_meV_per_atom": 0}, "notes_on_the_results": {"notes": ["By their coarse meshes of k-points, the list's energies can be several meV off.", "The sites' moments are largely cancelled by an opposed spin that is spread over the other atoms and between them.", "This is the lowest state found from six collinear starts. The list's distances and energies, per Fe, are from rougher runs with fewer k-points, on the structure relaxed from parallel spins. With the two compared states relaxed and with the full k-points, the best other state whose large spins aren't parallel lies 4.2 meV per Fe higher. The best other state turns over less often than the simplest orders do, as with two layers up and two down. Against parallel spins, one of the simplest lies at +28 meV per Fe with the full k-points, and any that had only a rougher run may lie lower. The list leaves out further states, from +101 up."]}}